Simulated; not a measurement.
{"formula": "C6H8IN3O2", "space_group": "P-1", "property": "orbital make-up of the electronic states", "method": {"name": "r²SCAN+rVV10, with Löwdin's projections of the states", "program": "our DFT code", "known_error": "In our tests on 61 crystals, our DFT code and VASP agreed within 0.05 eV on a centre and 1 point on a share nine times in ten, but another choice of orbitals often changes a share by 10 to 60% of itself, and typically moves a centre by 0.1 eV, or by 0.3 for an early metal's d and 0.7 for a metal's p."}, "notes": ["Our DFT code projects the states on free atoms' orbitals, made orthogonal by Löwdin's method, and our own script averages over energy, so counts and shares are approximate.", "A shell's centre is the mean energy of the middle 80% of its filled states, over all its element's atoms, and its marks are the means around their 10% and 90% points. Its count includes its share of the bonds, so a formally empty shell has one too.", "What a shell has below the lowest energy that is counted, as in the 2s bands of N, O and F, is left out, so its count can be short.", "Energies are from the valence-band top, and states are counted down to −12 eV. A shell may have gaps between its marks, so its centre is a mean and needn't be a level. Weight in a distant band can pull a mark far out, and the centre too.", "The shares of the highest filled and the lowest empty state are means over any states that are degenerate with them. Those within 0.3 eV can differ, since a flatter band nearby can outweigh that state.", "The rest of the states lies in shells that aren't named, such as most elements' outer s, or in no orbital, as between the atoms.", "These states are calculated without spin–orbit coupling, which would split I 5p.", "The remaining notes are on the crystal's structure and ground state.", "In a crystal of molecules, the gap in r²SCAN+rVV10 was typically 35 to 45% narrower than by G₀W₀ in our tests."], "values": {"filled_shells": {"C 2p": {"electrons_per_atom": 2.8, "centre_eV": -5.04, "lower_mark_eV": -9.2, "upper_mark_eV": -1.3}, "H 1s": {"electrons_per_atom": 0.7, "centre_eV": -5.32, "lower_mark_eV": -10.0, "upper_mark_eV": -3.0}, "O 2p": {"electrons_per_atom": 4.4, "centre_eV": -3.35, "lower_mark_eV": -8.3, "upper_mark_eV": -1.1}, "N 2p": {"electrons_per_atom": 2.9, "centre_eV": -5.26, "lower_mark_eV": -9.5, "upper_mark_eV": -1.2}, "I 5p": {"electrons_per_atom": 5.0, "centre_eV": -0.95, "lower_mark_eV": -3.4, "upper_mark_eV": -0.1}}, "shares_within_0.3_eV_of_the_valence_band_top_percent": {"I 5p": 65, "C 2p": 22, "O 2p": 6, "N 2p": 4, "H 1s": 2, "the rest": 1}, "shares_within_0.3_eV_of_the_conduction_band_bottom_percent": {"O 2p": 40, "N 2p": 32, "C 2p": 23, "H 1s": 2, "I 5p": 1, "the rest": 3}, "shares_of_the_highest_filled_state_percent": {"I 5p": 61, "C 2p": 26, "O 2p": 7, "N 2p": 3, "H 1s": 3, "the rest": 1}, "shares_of_the_lowest_empty_state_percent": {"O 2p": 41, "N 2p": 30, "C 2p": 22, "H 1s": 2, "I 5p": 1, "the rest": 4}}, "structure": {"cell": {"a": 6.202, "b": 7.55, "c": 9.438, "alpha": 85.59, "beta": 84.99, "gamma": 73.12}, "sites": [["C", "2i", 0.0705, 0.0402, 0.3278], ["C", "2i", 0.0956, 0.1938, 0.9086], ["C", "2i", 0.1124, 0.2011, 0.7475], ["C", "2i", 0.2583, 0.7481, 0.3589], ["C", "2i", 0.2658, 0.0248, 0.3935], ["C", "2i", 0.3227, 0.5441, 0.3574], ["H", "2i", 0.0645, 0.719, 0.0468], ["H", "2i", 0.1307, 0.0522, 0.9531], ["H", "2i", 0.0932, 0.342, 0.7038], ["H", "2i", 0.2424, 0.4855, 0.4498], ["H", "2i", 0.2746, 0.1142, 0.7066], ["H", "2i", 0.2736, 0.4973, 0.262], ["H", "2i", 0.3277, 0.1348, 0.4249], ["H", "2i", 0.5049, 0.4903, 0.3617], ["O", "2i", 0.0767, 0.6503, 0.6725], ["O", "2i", 0.2482, 0.8081, 0.7829], ["N", "2i", 0.0667, 0.8616, 0.3062], ["N", "2i", 0.0946, 0.7978, 0.7116], ["N", "2i", 0.3801, 0.8441, 0.4125], ["I", "2i", 0.3527, 0.2947, 0.9857]], "relaxed_in": "r²SCAN+rVV10", "starting_structure": "a measured one from the Crystallography Open Database"}, "ground_state": {"method": "r²SCAN+rVV10", "program": "our DFT code", "energy_above_hull_meV_per_atom": 404, "magnetic_order": "none"}, "notes_on_the_results": {"notes": ["The remaining notes are on the crystal's structure and ground state.", "Its volume ends 8% smaller than in the measured structure from which it began. The calculation leaves out thermal and zero-point expansion."]}, "run_times": {"this_property": ["Our DFT code, r²SCAN+rVV10 single point with density of states (40 atoms, 60 k-points, 480-point k-mesh for the density of states): 86 s on 16 vCPUs (AMD EPYC)."]}}